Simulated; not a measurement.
{"formula": "ThSe", "space_group": "Pm-3m", "property": "band gap", "method": {"name": "HSE06, without phonons or spin–orbit coupling, but for the values that name the coupling", "program": "dft", "known_error": "In our tests HSE06 closed several narrow gaps, of up to 0.3 eV, and an optical one of 0.75 eV. A zero can also be false where the real crystal has a lower symmetry."}, "notes": ["The calculation keeps the crystal's symmetry, so it could miss a gap that needs orbitals or charges to order, or atoms to pair.", "The remaining notes are on the crystal's structure and ground state.", "A real form can lie above another if it is made at high pressure or temperature. DFT can also misrank two forms, as r²SCAN puts rutile above anatase, and hcp Co above bcc."], "values": {"band_gap_eV": 0.0, "band_gap_with_spin_orbit_eV": 0.0}, "measured": ["Measured on SeTh (Fm-3m): band gap 0 eV (a metal, no gap)."], "structure": {"cell": {"a": 3.664}, "sites": [["Th", "1a", 0, 0, 0], ["Se", "1b", 0.5, 0.5, 0.5]], "relaxed_in": "r²SCAN", "starting_structure": "a calculated one from the Materials Project"}, "ground_state": {"method": "r²SCAN", "program": "dft", "energy_above_hull_meV_per_atom": 172, "band_gap_eV": 0.0, "band_gap_with_spin_orbit_eV": 0.0, "magnetic_order": "none"}, "notes_on_the_results": {"notes": ["When HSE06 is made self-consistent with spin–orbit coupling, there is still no gap.", "The remaining notes are on the crystal's structure and ground state.", "The crystal lies 172 meV per atom above another structure of this formula, one from our own calculations in space group P4/nmm."]}, "run_times": {"this_property": ["HSE06 single point with band energies (2 atoms, 500 k-points, bands at 3 k-points): 10 s on 16 vCPUs (AMD EPYC).", "r²SCAN+SOC single point with band energies (2 atoms, 9×9×9 k-mesh, with a search for the band edges over many further k-points): 10 s on 4 vCPUs (AMD EPYC).", "HSE06+SOC single point with band energies (2 atoms, 500 k-points, bands at 1 k-point): 28 s on 16 vCPUs (AMD EPYC).", "Together these used 11 vCPU-minutes."]}}